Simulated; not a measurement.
{"formula": "BaAg2Te2", "space_group": "Pnma", "property": "vacancy", "of": {"defect": "Ba vacancy", "charge": 0}, "method": {"name": "r²SCAN+rVV10 supercell, relaxed in a fixed cell", "program": "our DFT code", "known_error": "In 25 pure metals the vacancy's energy was 0.3 eV from the measured one on average and up to 1.1 eV off, and five vacancies other than O's in compounds with a gap were 0.2 to 1.1 eV too low; no alloy or metallic compound was checked, and of magnetic compounds only two oxides, whose O vacancies were 0.3 and 0.9 eV too high."}, "notes": ["It is in a supercell of 60 atoms that repeats every 10.9 Å.", "In the compound the chemical potential of Ba is at most its element's, and wherever it is lower, the vacancy costs less by as much.", "This functional tends to spread holes that may really be localised, with a distortion and a deep level, and no starting structure was made to localise a single one.", "Only the neutral defect was calculated, though in a crystal with a gap a charged one may cost less.", "The values leave out spin–orbit coupling.", "The remaining notes are on the crystal's structure and ground state.", "r²SCAN+rVV10 puts Cu's and Ag's filled d levels too high, so such a compound's gap is typically 0.6 to 1.1 eV too narrow, and can close.", "With spin–orbit coupling a gap in r²SCAN+rVV10 is usually too narrow, so it needn't be nearer the real one than the gap without."], "caution": "Some of these results are doubtful; see the notes after them.", "structure": {"cell": {"a": 10.908, "b": 4.602, "c": 11.824}, "sites": [["Ag", "4c", 0.0566, 0.25, 0.0816], ["Ag", "4c", 0.0574, 0.25, 0.5475], ["Ba", "4c", 0.2543, 0.25, 0.8066], ["Te", "4c", 0.3149, 0.25, 0.5196], ["Te", "4c", 0.4794, 0.25, 0.1886]], "relaxed_in": "r²SCAN+rVV10", "starting_structure": "a calculated one from the Materials Project"}, "values": {"formation_energy_with_its_atom_put_in_its_element_eV": 5.08, "the_same_with_no_atom_moved_eV": 5.27, "element_as": "bcc Ba (space group Im-3m)", "change_of_net_moment_muB": 0.0}, "ground_state": {"method": "r²SCAN+rVV10", "program": "our DFT code", "energy_above_hull_meV_per_atom": 0, "magnetic_order": "none"}, "notes_on_the_results": {"notes": ["Relaxing moves the nearest atoms: 7 Te by between 0.15 Å inwards and 0.14 Å outwards; 5 Ag by up to 0.18 Å inwards.", "The crystal's gap in r²SCAN+rVV10 is 1.10 eV, and the vacancy leaves 2.0 holes in the valence band or near it. Electrons or holes crowd the band of so small a cell, and an estimate of that, 0.22 eV, has been taken off the energy. Even so, the vacancy's energy can lie 0.5 eV from a lone one's.", "A learned potential (PET-OMat) gave DFT its first guess, and found no other low minimum by pushing the atoms around this vacancy. Four further starting structures for DFT had a new bond between two of the vacancy's anions. Those gave no clearly lower form.", "The remaining notes are on the crystal's structure and ground state.", "An estimate puts this formula's other structure higher. It rests on a stored DFT result in VASP's r²SCAN+rVV10, shifted by a fit to the scale of our DFT code's r²SCAN+rVV10. Only the shift depends on a structure that a learned potential relaxed.", "The ground state's band edges weren't searched for again with spin–orbit coupling, so its gap with that may be too wide."]}, "run_times": {"this_property": ["The learned potential PET-OMat, relaxations of a supercell with a vacancy (59 atoms, 1 defect position): 30 s on 16 vCPUs (AMD EPYC).", "Our DFT code, r²SCAN+rVV10 relaxation in a fixed cell, 6 runs (4 k-points): from 19 s (59 atoms, 5 steps) to 1.7 min (59 atoms, 8 steps) on 16 vCPUs, summing to 4.8 min.", "Our DFT code, r²SCAN+rVV10 single point, 13 runs: from 22 s (59 atoms, 4 k-points) to 99 s (59 atoms, 4 k-points, spin-polarised) on 16 vCPUs, summing to 12 min.", "Our DFT code, r²SCAN+rVV10 single point, 2 runs (20 atoms): 9 s (12 k-points) and 19 s (36 k-points) on 4 vCPUs.", "Together these used 4.6 vCPU-hours.", "Its runs, timed or not, include those on the perfect crystal, but not any shared ones behind its element's energy."]}}